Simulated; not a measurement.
{"material": "A free film of polar orthorhombic (Pca2₁) ZrO2 with (111) faces, 4 layers of cations thick, at its crystal's own lattice, with 1 × (OH⁻ added on the polarisation's positive face and H⁺ added on its negative one) in the cell", "series": ["A free film of polar orthorhombic (Pca2₁) ZrO2 with (111) faces, at its crystal's own lattice, with 1 × (OH⁻ added on the polarisation's positive face and H⁺ added on its negative one) in the cell. What changes is the thickness.", "A free film of polar orthorhombic (Pca2₁) ZrO2 with (111) faces, 4 layers of cations thick, at its crystal's own lattice. What changes is what cancels the polarisation's bound charge.", "A free film of a compound in the phase polar orthorhombic (Pca2₁) with (111) faces, 4 layers of cations thick, at its crystal's own lattice, with 1 × (OH⁻ added on the polarisation's positive face and H⁺ added on its negative one) in the cell. What changes is the compound."], "method": "Plane-wave PAW DFT in VASP 6.6.1, with static nuclei and a 600 eV cutoff, on a neutral periodic film of Zr16O33H2 with 14 Å of vacuum and a dipole correction. It was cut from the crystal's r²SCAN+rVV10 structure (indexed on a cell of 5.273, 5.062 and 5.085 Å at 90.0°, 90.0° and 90.0°), with a face of 7.175 × 7.310 Å at 60.8°. Energies are on a 1×2 k-mesh that is shifted off Γ. Levels are on a 2×2 one with Γ, which can miss a band's edge, and so are HSE06's energies, as differences from r²SCAN+rVV10's. One-shot HSE06 is HSE06's energy and levels on r²SCAN+rVV10's orbitals, without self-consistency. There is no vibrational energy, substrate or electrode. The learned potential PET-MAD, with an electrostatic term of ours, relaxed 792 arrangements of a face on 1 cut of the crystal, with the inside held, and then 48 whole films. It also relaxed 2 starts made from the forms that like films take at another thickness or strain, in a smaller cell or in a like compound. With steps from PET-MAD, r²SCAN+rVV10 relaxed 2 structures, and this is the lowest that keeps the phase. The others ended +0.17 eV from it. No larger cell was searched, and no other phase unless this film or a like one fell into it. Every atom was free, with no symmetry. The other functionals' values are single points on that structure and on its crystal's. By our own marks, a film keeps its phase if at most a twentieth of its middle layers' bonds break, as few are new, and as vectors they lie within 0.35 Å of the crystal's on average. A bond that moves by over 1.2 Å counts as broken.", "known_errors": ["We have no measured energy for this sort of ending.", "The crystals' ionisation energies in HSE06, one-shot or self-consistent, against 9 from photoemission on oxides and GaN: 7% off on average (our mark is 10%), and 3 are too large in size; the changes between them are 71% off (mark 50%), and 24 of 27 go the right way. This missed our marks.", "A search with twice the effort, from another seed, found a lower form, by over 0.02 J/m², in 3 of 34 films with an ending or moved ions that keep their phase. The largest gain was 0.09 J/m², or 8% of their mean surface energy.", "The records give the forms so found, but a film with no such start may have missed as much.", "With hydrogen on the faces, the levels depend on which of several nearly tied arrangements is lowest. In 33 of our first 94 watered films with several forms, those within 0.1 eV of each other differed by over 0.5 eV in the vacuum's step, and by up to 1.9 eV, or 30% of an ionisation energy.", "In PBEsol, Quantum ESPRESSO's energies for each area differ from VASP's by 1.1% on average, in 82 of our bare films.", "On average over the 319 of our bare ZrO2 films that had both, one-shot HSE06 differs from self-consistent HSE06 by 0.2% in the energy for each area, +0.05 eV (+0.6%) in the ionisation energy and +0.12 eV (+2.4%) in the gap."], "thickness_at_the_crystal's_density_nm": 1.19, "r²SCAN+rVV10_phase": "Of the 81 bonds that its middle has as cut, it has broken 0, and it has made 0 new. As vectors they lie 0.08 Å from the crystal's. The coordination there is 6.7. So it keeps its phase.", "energies": {"about": "The film's energy over that of its crystal and the gases, for the area of its two faces, so it's their mean. The cell takes up 1 H2O, as free molecules at 0 K.", "surface_energy_J_per_m2": {"r²SCAN+rVV10": 1.165, "r²SCAN": 0.963, "PBEsol": 0.931, "LDA": 1.096, "one-shot HSE06": 0.914, "spread_as_percent_of_the_main_value": 22}, "the_compound's_usual_phase": "monoclinic (P2₁/c)", "the_film's_energy_over_that_phase's_crystal_and_the_gases_meV_per_cation": {"r²SCAN+rVV10": 450.8, "r²SCAN": 393.9, "PBEsol": 384.7, "LDA": 431.5, "one-shot HSE06": 388.7}, "its_own_crystal's_part_of_that_meV_per_cation": {"r²SCAN+rVV10": 34.8, "r²SCAN": 50.0, "PBEsol": 52.3, "LDA": 40.1, "one-shot HSE06": 62.4}, "energy_of_the_change_from_the_bare_film_eV": {"for": "each pair of charges", "r²SCAN+rVV10": -2.233, "r²SCAN": -2.033, "PBEsol": -1.888, "LDA": -2.327, "one-shot HSE06": -1.741, "methods_agree_on_the_sign": "yes"}}, "r²SCAN+rVV10_stress": {"about": "The film's stress beyond its crystal's, as the mean of its two faces. It's positive where a face would shrink, and x is along the cell's first axis.", "surface_stress_N_per_m": {"xx": 5.01, "yy": 2.72, "xy": 0.12}}, "r²SCAN+rVV10_polarisation": {"the_crystal's_bound_charge_by_formal_charges": "0.91 e on each face of the cell (32 μC/cm²), positive on the bottom", "opposite_charge_of_the_moved_ions_e": 1, "cations'_mean_shift_against_the_anions_along_x_y_and_the_normal_A": {"in_the_crystal": [0.205, -0.115, -0.169], "in_the_film's_middle": [0.207, -0.118, -0.182]}, "about_that_shift": "The film's is the crystal's, plus the mean change in each middle cation's offset from the centre of the 8 anions that are its nearest in the unstrained crystal.", "that_shift_in_the_middle_along_the_crystal's_as_percent_of_it": 103}, "levels_eV": {"the_top's_vacuum_over_the_bottom's": {"r²SCAN+rVV10": -0.34, "r²SCAN": -0.34, "PBEsol": -0.32, "LDA": -0.32}, "about_the_edges": "Against the vacuum beside each face. The film's own edges are its last filled and first empty levels, wherever in the film they lie. The crystal's edges are those of the bulk, placed by the mean potential at the middle layers' cations, so they leave out surface states and confinement.", "the_film's_own_edges": {"r²SCAN+rVV10": {"top": {"ionisation_energy": 6.19, "electron_affinity": 2.08}, "bottom": {"ionisation_energy": 6.53, "electron_affinity": 2.42}, "gap": 4.11}, "one-shot HSE06": {"top": {"ionisation_energy": 6.96, "electron_affinity": 1.63}, "bottom": {"ionisation_energy": 7.29, "electron_affinity": 1.97}, "gap": 5.33}}, "the_crystal's_edges": {"r²SCAN+rVV10": {"top": {"ionisation_energy": 6.53, "electron_affinity": 2.15}, "bottom": {"ionisation_energy": 6.87, "electron_affinity": 2.49}, "gap": 4.39}, "one-shot HSE06": {"top": {"ionisation_energy": 7.28, "electron_affinity": 1.67}, "bottom": {"ionisation_energy": 7.62, "electron_affinity": 2.01}, "gap": 5.6}}, "change_in_the_crystal's_ionisation_energy_from_the_bare_film_as_the_faces'_mean": {"r²SCAN+rVV10": -0.73, "one-shot HSE06": -0.72, "methods_agree_on_the_sign": "yes"}}, "r²SCAN+rVV10_structure": {"about": "Coordinations are Hoppe's effective ones, with their weighted bond lengths. An anion's charge is Bader's, with its hydrogens'. A face's anions are those down to 1.2 Å under its outer layer of cations.", "space_group_within_0.05_A": "P1", "its_cut_leaves_two_like_faces": false, "the_crystal": {"coordination": 6.8, "bond_A": 2.148, "bader_charge_e": 2.68, "anions": ["4 O on 3 cations at 2.12 Å, -1.33 e", "4 O on 4 cations at 2.19 Å, -1.35 e"]}, "layers_of_cations_from_the_top": {"coordination": [5.8, 6.8, 6.7, 6.0], "bond_A": [2.125, 2.148, 2.147, 2.15], "bader_charge_e": [2.66, 2.69, 2.68, 2.66]}, "spacings_between_them_A": [2.952, 2.964, 2.976], "their_changes_from_the_crystal's_percent": [-0.5, -0.1, 0.3], "each_face's_anions_and_any_foreign_ones_inside": {"top": ["1 O on 2 cations at 2.01 Å, -1.28 e", "4 O on 3 cations at 2.16 Å, -1.34 e", "2 O on 4 cations at 2.19 Å, -1.34 e", "1 OH on 2 cations at 2.22 Å, -0.72 e"], "bottom": ["1 O on 2 cations at 2.03 Å, -1.28 e", "4 O on 3 cations at 2.18 Å, -1.33 e", "2 O on 4 cations at 2.20 Å, -1.35 e", "1 OH on 2 cations at 2.27 Å, -0.69 e"]}, "cell_A": [[7.175, 0.0, 0.0], [3.572, 6.378, 0.0], [0.0, 0.0, 27.0]], "fractional_positions": {"H": "0.9482 0.9861 0.7399; 0.3728 0.8380 0.2601", "O": "0.9015 0.9403 0.7115; 0.3919 0.6451 0.6971; 0.9626 0.5427 0.6885; 0.4461 0.0181 0.6878; 0.7983 0.3187 0.6718; 0.3235 0.3665 0.6418; 0.7860 0.8674 0.6297; 0.1634 0.9514 0.6282; 0.5871 0.6330 0.5991; 0.0528 0.3298 0.5869; 0.6417 0.2266 0.5829; 0.1274 0.6745 0.5788; 0.4564 0.0202 0.5600; 0.9837 0.0435 0.5323; 0.4492 0.5442 0.5210; 0.8270 0.6346 0.5173; 0.2405 0.3164 0.4879; 0.7024 0.0252 0.4790; 0.3066 0.9093 0.4745; 0.7888 0.3599 0.4683; 0.1126 0.7042 0.4540; 0.6459 0.7257 0.4203; 0.1047 0.2258 0.4099; 0.4846 0.3226 0.4063; 0.8837 0.0020 0.3812; 0.3328 0.7347 0.3756; 0.9749 0.5889 0.3633; 0.4410 0.0472 0.3588; 0.7561 0.4077 0.3348; 0.3081 0.3971 0.3069; 0.7674 0.8994 0.3006; 0.0724 0.0539 0.3001; 0.4311 0.7198 0.2824", "Zr": "0.6332 0.6811 0.6696; 0.6395 0.1549 0.6611; 0.1274 0.6972 0.6607; 0.1266 0.2274 0.6589; 0.3187 0.3579 0.5577; 0.3029 0.8484 0.5564; 0.7992 0.8942 0.5520; 0.7852 0.3865 0.5469; 0.9801 0.0348 0.4488; 0.9662 0.5308 0.4442; 0.4538 0.5819 0.4425; 0.4468 0.0700 0.4384; 0.6371 0.7306 0.3388; 0.1171 0.2712 0.3351; 0.6281 0.2031 0.3344; 0.1182 0.7696 0.3248"}}, "run_times": ["a crystal's r²SCAN+rVV10 relaxation in VASP, with steps from PET-MAD, 2 runs (12 atoms): 274 to 1,361 s each on 16 vCPUs (AMD EPYC).", "a search of the faces with the learned potential PET-MAD, 5 runs (48 to 51 atoms): 250 to 434 s each on 16 vCPUs (AMD EPYC, Intel Xeon).", "a film's r²SCAN+rVV10 relaxation in VASP, with steps from PET-MAD, 5 runs (48 to 51 atoms): 377 to 565 s each on 16 vCPUs (AMD EPYC, Intel Xeon).", "relaxations with the learned potential PET-MAD, 3 runs (48 to 51 atoms): 41 to 89 s each on 8 vCPUs (AMD EPYC, Intel Xeon).", "a film's single points in VASP, in r²SCAN+rVV10, r²SCAN, PBEsol and the LDA, with Bader's charges by critic2, 2 runs (48 to 51 atoms): 751 to 940 s each on 16 vCPUs (AMD EPYC).", "a film's one-shot HSE06 single point in VASP, after one in r²SCAN+rVV10, 2 runs (48 to 51 atoms): 927 to 959 s each on 16 vCPUs (AMD EPYC, Intel Xeon).", "a crystal's single points in VASP, in r²SCAN+rVV10, r²SCAN, PBEsol and the LDA, with Bader's charges by critic2 (12 atoms): 209 s on 8 vCPUs (Intel Xeon).", "a crystal's one-shot HSE06 single point in VASP, after one in r²SCAN+rVV10, 3 runs (12 atoms): 171 to 297 s each on 8 vCPUs (AMD EPYC).", "a crystal's single points in VASP, in r²SCAN+rVV10, r²SCAN, PBEsol and the LDA, with Bader's charges by critic2, 2 runs (12 atoms): 179 to 240 s each on 16 vCPUs (AMD EPYC).", "a film's r²SCAN+rVV10 single point in VASP, as a triplet (48 atoms): 1,274 s on 16 vCPUs (AMD EPYC).", "a film's HSE06 single point in VASP, after one in r²SCAN+rVV10 (48 atoms): 8,761 s on 32 vCPUs (AMD EPYC).", "a crystal's HSE06 single point in VASP, after one in r²SCAN+rVV10 (12 atoms): 880 s on 32 vCPUs (Intel Xeon).", "a molecule's r²SCAN+rVV10 relaxation in VASP, and its single points in the other functionals (3 atoms): 457 s on 16 vCPUs (AMD EPYC)."]}